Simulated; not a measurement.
{"formula": "Sr3CdRhO6", "space_group": "R-3c", "property": "electric field gradients and quadrupole couplings", "method": {"name": "r²SCAN", "program": "dft", "known_error": "In our tests on 74 crystals, none a known magnet or with a U, 83 quadrupole couplings lay typically 10% from the measured ones, but small ones can be far off, and in four salts with nearly degenerate d orbitals Fe's Mössbauer splittings were mostly 1.6 to 3 times too large."}, "notes": ["The gradients are for atoms at rest. Vzz is the tensor's principal value of largest size. A coupling is the size of eQVzz/h, for the isotope's tabulated quadrupole moment Q (Stone, IAEA, INDC(NDS)-0833, 2021).", "The remaining notes are on the crystal's structure and ground state.", "r²SCAN can choose the wrong magnetic order, or give one to a crystal that really has none."], "caution": "The crystal's structure or ground state is in some doubt; see the notes after the results.", "values": {"sites": {"Sr": {"Vzz_1e21_V_per_m2": -4.26, "asymmetry": 0.59, "isotope": "87Sr", "quadrupole_coupling_size_MHz": 31.4, "highest_NQR_line_MHz": 5.09}, "Cd": {"Vzz_1e21_V_per_m2": -10.2, "asymmetry": 0.17}, "Rh": {"Vzz_1e21_V_per_m2": -15.6, "asymmetry": 0.22}, "O": {"Vzz_1e21_V_per_m2": 7.25, "asymmetry": 0.77, "Vzz_axis": "towards a neighbouring Rh", "isotope": "17O", "quadrupole_coupling_size_MHz": 4.49, "highest_NQR_line_MHz": 1.23}}}, "structure": {"cell": {"a": 9.629, "c": 11.569}, "sites": [["Sr", "18e", 0.3639, 0, 0.25], ["Cd", "6a", 0, 0, 0.25], ["Rh", "6b", 0, 0, 0], ["O", "36f", 0.0221, 0.178, 0.3953]], "relaxed_in": "r²SCAN", "starting_structure": "a guess, made by putting other elements into another crystal's structure, and relaxing or resizing it with learned potentials"}, "ground_state": {"method": "r²SCAN", "program": "dft", "energy_above_hull_meV_per_atom": 0, "magnetic_order": "ferromagnetic"}, "notes_on_the_results": {"notes": ["By Löwdin's projections, O's p orbital along the axis of Vzz holds 1.54 electrons, and the two across it 1.73 each on average. These counts move charge from anions to cations, so they compare only between sites with like neighbours, and to about 0.03 electron. In our tests an imbalance of under 0.2 electron followed the gradient poorly.", "The gradients are those of the magnetic state, whose order, uneven filling of the orbitals or slight distortion can give a site a gradient or an asymmetry that the structure's symmetry forbids. Where it makes a site's atoms differ, the largest is given. Vzz runs from +6.59 to +7.25 at O. An NQR line leaves out the hyperfine field of that order, which would split it.", "The remaining notes are on the crystal's structure and ground state.", "A distortion to a lower symmetry strains the crystal by up to 0.7% and shifts atoms by up to 0.04 Å, which is averaged out in the structure that is given.", "Without a U, the gap in r²SCAN of a compound with moments on an open d shell can be several times too narrow.", "The ground state leaves out spin–orbit coupling, which is strong on Rh, and can change or remove the moments, and with them the order and any gap."]}, "run_times": {"this_property": ["r²SCAN single point with electric field gradients, 2 runs (44 atoms, spin-polarised): 3.1 min (96 k-points) and 6.7 min (180 k-points) on 16 vCPUs (Intel Xeon).", "r²SCAN single point (44 atoms, 144 k-points, spin-polarised): 8.5 min on 16 vCPUs (Intel Xeon).", "Together these used 4.9 vCPU-hours."]}}